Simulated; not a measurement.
{"formula": "NH4RbSO4", "space_group": "Pnma", "property": "orbital make-up of the electronic states", "method": {"name": "r²SCAN, with Löwdin's projections of the states", "program": "our DFT code", "known_error": "In our tests on 61 crystals, our DFT code and VASP agreed within 0.05 eV on a centre and 1 point on a share nine times in ten, but another choice of orbitals often changes a share by 10 to 60% of itself, and typically moves a centre by 0.1 eV, or by 0.3 for an early metal's d and 0.7 for a metal's p."}, "notes": ["Our DFT code projects the states on free atoms' orbitals, made orthogonal by Löwdin's method, and our own script averages over energy, so counts and shares are approximate.", "A shell's centre is the mean energy of the middle 80% of its filled states, over all its element's atoms, and its marks are the means around their 10% and 90% points. Its count includes its share of the bonds, so a formally empty shell has one too.", "What a shell has below the lowest energy that is counted, as in the 2s bands of N, O and F, is left out, so its count can be short.", "Energies are from the valence-band top, and states are counted down to −12 eV, or −17 for Rb 4p. A shell may have gaps between its marks, so its centre is a mean and needn't be a level. Weight in a distant band can pull a mark far out, and the centre too.", "The shares of the highest filled and the lowest empty state are means over any states that are degenerate with them. Those within 0.3 eV can differ, since a flatter band nearby can outweigh that state.", "These states are calculated without spin–orbit coupling, which would split Rb 4p.", "The remaining notes are on the crystal's structure and ground state.", "The gap in r²SCAN is typically 20 to 30% too narrow, by our tests."], "caution": "Some of these results are doubtful; see the notes after them.", "values": {"filled_shells": {"Rb 4p": {"electrons_per_atom": 6.0, "centre_eV": -8.5, "lower_mark_eV": -8.8, "upper_mark_eV": -7.9}, "N 2p": {"electrons_per_atom": 4.2, "centre_eV": -7.03, "lower_mark_eV": -7.6, "upper_mark_eV": -4.9}, "H 1s": {"electrons_per_atom": 0.5, "centre_eV": -7.17, "lower_mark_eV": -8.0, "upper_mark_eV": -6.5}, "S 3p": {"electrons_per_atom": 1.2, "centre_eV": -5.49, "lower_mark_eV": -6.2, "upper_mark_eV": -4.2}, "O 2p": {"electrons_per_atom": 4.9, "centre_eV": -2.31, "lower_mark_eV": -6.2, "upper_mark_eV": -0.1}}, "shares_within_0.3_eV_of_the_valence_band_top_percent": {"O 2p": 98, "N 2p": 1, "the rest": 1}, "shares_within_0.3_eV_of_the_conduction_band_bottom_percent": {"H 1s": 10, "O 2p": 2, "the rest": 88}, "shares_of_the_highest_filled_state_percent": {"O 2p": 98, "N 2p": 1, "the rest": 1}, "shares_of_the_lowest_empty_state_percent": {"H 1s": 9, "O 2p": 1, "the rest": 90}}, "structure": {"cell": {"a": 7.637, "b": 6.092, "c": 10.605}, "sites": [["Rb", "4c", 0.1777, 0.25, 0.104], ["N", "4c", 0.4608, 0.25, 0.8009], ["H", "4c", 0.0801, 0.25, 0.6526], ["H", "4c", 0.4773, 0.25, 0.7056], ["H", "8d", 0.1122, 0.6149, 0.3266], ["S", "4c", 0.2336, 0.25, 0.4293], ["O", "4c", 0.0424, 0.25, 0.4117], ["O", "4c", 0.2783, 0.25, 0.5665], ["O", "8d", 0.1895, 0.5507, 0.8699]], "relaxed_in": "r²SCAN", "starting_structure": "a calculated one from the Alexandria database"}, "ground_state": {"method": "r²SCAN", "program": "our DFT code", "energy_above_hull_meV_per_atom": 4, "magnetic_order": "none"}, "notes_on_the_results": {"notes": ["The highest energy at which Rb 4p holds most of the states is −8.12 eV, with no empty range between that and the next filled states.", "The rest of the states lies in shells that aren't named, such as most elements' outer s, or in no orbital, as between the atoms. At the conduction-band bottom it is so large that the named shells are a poor description. Most metals' empty p shells aren't projected on, so their neighbours' counts and shares take in part of that weight.", "The remaining notes are on the crystal's structure and ground state.", "The crystal's relaxation moved far from the starting structure."]}, "run_times": {"this_property": ["Our DFT code, r²SCAN single point with density of states (44 atoms, 48 k-points, 432-point k-mesh for the density of states): 47 s on 16 vCPUs (AMD EPYC)."]}}